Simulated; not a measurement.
{"formula": "Pd3Ge2", "space_group": "Cmcm", "property": "relaxed structure and formation energy", "method": {"name": "r²SCAN", "program": "dft", "known_error": "On alloys and other crystals with few anions or none in our tests, it missed measured formation enthalpies by 0.05 eV per atom and volumes by 1.5% on average. Its competing phases and elements may have used one too. Put on one zero, their energies agreed within 0.13 meV per atom in nine of ten, but about one magnetic run in fifty ended in another state."}, "notes": ["A learned potential took the relaxation's first steps, and DFT finished it. No distortion of lower symmetry was looked for, except any that an order of spins or orbitals brings, so the crystal may be unstable against one.", "The hull is built from a list of measured and predicted phases of these elements, in the same method. Most of those were relaxed by a learned potential and then loosely by DFT, which in a few left the potential's cell as it was.", "In our tests the cohesive energies of 22 transition metals missed by 0.4 eV per atom on average, and a compound carries its elements' errors in proportion.", "The states at the Fermi level are averaged over about 0.1 eV.", "A label such as Pd1 counts that element's sites, in the structure's order.", "The formation energy is relative to fcc Pd (ferromagnetic in r²SCAN, unlike the real metal; the moments lower that metal by about 10 meV per Pd atom) and diamond Ge."], "values": {"formation_energy_eV_per_atom": -0.44, "energy_above_hull_meV_per_atom": 40, "cohesive_energy_eV_per_atom": 4.45, "band_gap_eV": 0.0, "states_at_fermi_level_per_eV_per_atom": 0.29, "unenhanced_sommerfeld_coefficient_mJ_per_K2_per_mol_of_atoms": 0.69, "density_g_per_cm3": 9.75, "volume_Å3_per_atom": 15.82, "magnetic_order": "none", "dimensions_of_bonding": 3, "is_polar": false, "nearest_neighbours_Å": {"Pd–Ge": 2.55}, "neighbours": {"Pd1": "5 Ge (1 at 2.56 and 4 at 2.57 Å) and 4 Pd (2 at 2.82 and 2 at 2.86 Å)", "Pd2": "5 Ge (2 at 2.55, 1 at 2.57 and 2 at 2.62 Å) and 5 Pd at 2.82 to 2.98 Å", "Ge1": "8 Pd (4 at 2.57 and 4 at 2.62 Å) [cube]", "Ge2": "7 Pd (4 at 2.55, 1 at 2.56 and 2 at 2.57 Å)"}, "shortest_distances_of_other_pairs_Å": {"Ge–Ge": 3.28}, "lowest_mixture_of_other_formulas": [{"formula": "Pd2Ge", "space_group": "P-62m", "share_of_atoms": 0.6, "formation_energy_eV_per_atom": -0.522, "structure_is_from": "the Materials Project"}, {"formula": "PdGe", "space_group": "Pnma", "share_of_atoms": 0.4, "formation_energy_eV_per_atom": -0.418, "structure_is_from": "the Materials Project"}], "energy_above_that_mixture_meV_per_atom": 40}, "structure": {"cell": {"a": 3.279, "b": 12.537, "c": 7.695}, "sites": [["Pd", "4c", 0, 0.464, 0.25], ["Pd", "8f", 0, 0.341, 0.5564], ["Ge", "4a", 0, 0, 0], ["Ge", "4c", 0, 0.2594, 0.25]], "relaxed_in": "r²SCAN", "before_relaxation": {"source": "a calculated one from the Open Quantum Materials Database", "space_group": "Cmcm", "cell": {"a": 3.321, "b": 12.6, "c": 7.779}, "sites": [["Pd", "4c", 0, 0.4642, 0.25], ["Pd", "8f", 0, 0.341, 0.5555], ["Ge", "4a", 0, 0, 0], ["Ge", "4c", 0, 0.2585, 0.25]]}}, "notes_on_the_results": {"notes": ["Another structure of this formula, one built by analogy with a form of Pt₃Ge₂, in space group Pnma, lies 5 meV per atom below the crystal. That structure has a formation energy of −0.445 eV per atom and 15.8 Å³ per atom, and is listed with 40 atoms in its primitive cell. On its own mesh of k-points, that structure's gap is zero in r²SCAN.", "The relaxed crystal is itself among the listed phases, one built by analogy with a form of Pt₃Ge₂.", "No lower state came from starting with parallel spins.", "Its electrons could fill whole bands, but these overlap the next by at least 1.86 eV."]}, "run_times": {"relaxation_and_ground_state": ["The learned potential PET-MAD, first guess at the structure, which DFT may not use (10 atoms): 17 s on 4 vCPUs (AMD EPYC).", "r²SCAN single point, 5 runs (10 atoms): from 13 s (270 k-points, light settings) to 30 s (600 k-points) on 4 vCPUs (AMD EPYC), summing to 97 s.", "r²SCAN relaxation (10 atoms, 270 k-points, 6 steps): 13 s on 16 vCPUs (AMD EPYC).", "r²SCAN single point with band energies (10 atoms, 288 k-points, bands at 286 k-points): 16 s on 16 vCPUs (AMD EPYC).", "Together these used 15 vCPU-minutes."]}}